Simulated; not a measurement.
{"formula": "Sr4Zn2Ga", "space_group": "R-3m", "property": "optical response and colour of a metal", "method": {"name": "r²SCAN", "program": "dft", "known_error": "In our tests on 21 metals, its reflectance near 633 nm missed the measured one by 4 percentage points in the median, but by 19 to 28 in copper, TiN and AuAl₂, and in an earlier test by 38 in VN."}, "notes": ["The spectrum is that of independent particles, without local fields or spin–orbit coupling. The free electrons' damping isn't calculated, but taken as 0.1 eV. The transitions between bands are smeared by 0.1 eV, and their lifetimes, which would smooth peaks and dips, are left out.", "A reflectance is a flat surface's at normal incidence, and the colour is that of its mirror reflection in daylight. They and ε are means over polarisations. The film is free-standing and has that mean ε, and the sunlight is AM1.5G. The sphere is far smaller than the wavelength, and a value for a range is a mean over photon energy.", "The lowest plasmon is taken as the first energy at which ε₁ rises through zero with an ε₂ under 2, or under 5 if that zero is sharp. The strongest peak of energy loss can lie far higher. Over 8 eV ε₁ often grazes zero, so the plasmon can be many eV wide, and another zero could have counted. Its energy hasn't been tested against measurement."], "values": {"unscreened_plasma_energy_of_free_electrons_eV": 2.87, "least_unscreened_plasma_energy_over_polarisations_eV": 2.58, "polarisation_of_plasmon_and_onset": "across c", "lowest_plasmon_eV": 9.58, "interband_onset_eV": null, "reflectance_percent": {"450 nm": 58, "550 nm": 61, "633 nm": 63, "650 nm": 64}, "permittivity_at_633_nm": {"ε1": -7.7, "ε2": 9.7}, "interband_ε2": {"0.5 eV": 64, "0.75 eV": 56, "1 eV": 39, "1.25 eV": 26, "1.5 eV": 16, "2 eV": 9.5, "3 eV": 3.7, "5 eV": 5.1}, "plasmonic_quality_−ε1/ε2_at_633_nm": 0.79, "colour_CIELAB": {"L*": 83, "a*": -1, "b*": 3, "C*": 3}, "sunlight_absorbed_by_an_opaque_piece_percent": 34, "daylight_through_a_10_nm_film_percent": 43, "width_of_hyperbolic_range_eV": 0.0, "absorption_of_a_small_sphere_in_water_um2_per_um3": {"400 to 700 nm": 43, "700 to 1350 nm": 5.6}, "mean_interband_ε2_from_800_to_2500_nm": 39}, "structure": {"cell": {"a": 5.493, "c": 27.083}, "sites": [["Sr", "6c", 0, 0, 0.1231], ["Sr", "6c", 0, 0, 0.3737], ["Zn", "6c", 0, 0, 0.2506], ["Ga", "3a", 0, 0, 0]], "relaxed_in": "r²SCAN", "starting_structure": "a calculated one from the Alexandria database"}, "ground_state": {"method": "r²SCAN", "program": "dft", "energy_above_hull_meV_per_atom": 68, "magnetic_order": "none"}, "notes_on_the_results": {"notes": ["The free electrons' plasma energy is 2.87 eV (3.0 across c and 2.6 along c). The plasmon is given for light polarised across c, where the crystal conducts best. That polarisation's ε₁ first rises through zero at 3.97 eV, but with an ε₂ of 2.5 that is too damped to count as a plasmon. With such a loss a zero counts only if its width is under a fifth of its energy, and this one's width is 0.87 eV. The lowest zero that is sharp, or has little loss, is the plasmon at 9.58 eV. By axis, the lowest plasmons are: none under 8 eV (a zero at 3.97 eV is too damped) across c and 7.38 eV (a zero at 0.35 eV is too damped) along c.", "Up to 8 eV, the mean ε₂ of the transitions between bands has local peaks of 6.1 at 4.8 eV and 1.5 at 7.6 eV. For light polarised across c, the ε₂ of the transitions between bands is already over 1 at 0.3 eV, the lowest energy that is looked at, so no onset is given. A clear window, in which it stays under 1 just above the plasmon, is looked for only where the plasmon lies under 5 eV.", "At 633 nm, depending on the polarisation, it reflects 61% across c and 66% along c, a contrast of 5 points.", "Between 0.5 and 5 eV, a small sphere of it in water absorbs with its most prominent peak at 3.16 eV, where its cross-section for each volume is 100 μm² per μm³ and ε is −3.0 + 3.1i for the polarisation that absorbs most. The sphere's plasmon needs ε₁ near −3.5 and a small ε₂.", "From 0.36 eV to 0.89 eV, ε₁ is negative for one polarisation and positive for another, and that is the widest of several such stretches. But to count as hyperbolic it has to be larger in size than ε₂ in both, and no such range is 0.05 eV wide. Within that stretch it comes nearest at 0.53 eV, where ε is −17 + 71i across c and 13 + 59i along c."]}, "run_times": {"this_property": ["r²SCAN single point with independent-particle optics (7 atoms, 256 k-points, 123 bands, k·p interpolation between the k-points): 64 s on 4 vCPUs (AMD EPYC)."]}}